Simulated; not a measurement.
{"formula": "Au4InSb", "space_group": "P2/c", "property": "plasma frequency and Fermi velocity", "method": {"name": "r²SCAN", "program": "The DFT code and BoltzTraP2 26.3.1", "known_error": "In our tests on 28 metals, its plasma frequencies missed the measured ones by 13% in the median and were mostly too high, most of all in the magnets Fe and FeSn, at 1.7 and 2.6 times the measured."}, "notes": ["BoltzTraP2 interpolated the bands from 12702 irreducible k-points. The sums over the Fermi surface are at 300 K, without spin–orbit coupling. The plasma frequency is Drude's, unscreened. All electrons are taken to have one mean free path λ, which isn't calculated. Correlations that make electrons heavier are left out."], "values": {"plasma_frequency_eV": 4.99, "rms_fermi_velocity_1e5_m_per_s": 7.61, "resistivity_times_mean_free_path_1e-16_ohm_m2": 16.1, "lowest_plasma_frequency_eV": 4.76, "highest_plasma_frequency_eV": 5.25, "resistivity_times_mean_free_path_along_best_axis_1e-16_ohm_m2": 14.2, "resistivity_times_mean_free_path_along_worst_axis_1e-16_ohm_m2": 18.3}, "structure": {"cell": {"a": 7.04, "b": 6.63, "c": 5.627, "beta": 101.94}, "sites": [["Au", "4g", 0.1816, 0.0471, 0.4512], ["Au", "4g", 0.3081, 0.4674, 0.5523], ["In", "2e", 0, 0.6713, 0.25], ["Sb", "2f", 0.5, 0.1697, 0.25]], "relaxed_in": "r²SCAN", "starting_structure": "a calculated one from the Alexandria database"}, "ground_state": {"method": "r²SCAN", "program": "dft", "energy_above_hull_meV_per_atom": 60, "magnetic_order": "none"}, "notes_on_the_results": {"notes": ["The plasma frequency is 5.25 eV at 7° from [10−1], 4.94 along b and 4.76 at 6° from [101], with a root mean square of 4.99. On their own k-mesh, these sums have 0.35 states per eV and atom at the Fermi level.", "The resistivity times λ is 14.2 × 10⁻¹⁶ Ω m² at 13° from [10−1], 16.2 along b and 18.3 along [101], with a harmonic mean of 16.1."]}, "run_times": {"this_property": ["r²SCAN single point with band energies, 31 runs (12 atoms, 160 k-points): from 24 s (bands at 91 k-points) to 2.6 min (bands at 847 k-points) on 16 vCPUs, summing to 32 min.", "BoltzTraP2, band interpolation and Boltzmann transport, 4 runs (12 atoms, 7 bands): from 6 s (91 irreducible k-points) to 15 s (1,665 irreducible k-points) on 4 vCPUs (AMD EPYC), summing to 38 s.", "BoltzTraP2, band interpolation and Boltzmann transport, 2 runs (12 atoms, 7 bands): 61 s (4,580 irreducible k-points) and 5.5 min (12,702 irreducible k-points) on 32 vCPUs.", "Together these used 12 vCPU-hours."]}}